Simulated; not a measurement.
{"formula": "Pd2AuZn", "space_group": "I4/mmm", "property": "relaxed structure and formation energy", "method": {"name": "r²SCAN", "program": "dft", "known_error": "On alloys and other crystals with few anions or none in our tests, it missed measured formation enthalpies by 0.05 eV per atom and volumes by 1.5% on average. Its competing phases and elements may have used any of our builds. Put on one zero, their energies agreed within 0.13 meV per atom in nine of ten, but about one magnetic run in fifty ended in another state."}, "notes": ["The values with spin–orbit coupling rest on a further run, with no atom moved. All the others leave it out.", "The hull is built from a list of measured and predicted phases of these elements, in the same method. Most of those were relaxed by a learned potential and then loosely by DFT, which in a few left the potential's cell as it was.", "In our tests the cohesive energies of 22 transition metals missed by 0.4 eV per atom on average, and a compound carries its elements' errors in proportion.", "The states at the Fermi level are averaged over about 0.1 eV.", "The formation energy is relative to fcc Pd (ferromagnetic in r²SCAN, unlike the real metal; the moments lower that metal by about 10 meV per Pd atom), fcc Au and hcp Zn."], "values": {"formation_energy_eV_per_atom": -0.36, "energy_above_hull_meV_per_atom": 41, "cohesive_energy_eV_per_atom": 3.63, "band_gap_eV": 0.0, "states_at_fermi_level_per_eV_per_atom": 0.24, "unenhanced_sommerfeld_coefficient_mJ_per_K2_per_mol_of_atoms": 0.57, "density_g_per_cm3": 12.95, "volume_Å3_per_atom": 15.23, "magnetic_order": "none", "formation_energy_with_spin_orbit_eV_per_atom": -0.363, "band_gap_with_spin_orbit_eV": 0.0, "states_at_fermi_level_with_spin_orbit_per_eV_per_atom": 0.26, "dimensions_of_bonding": 3, "is_polar": false, "nearest_neighbours_Å": {"Pd–Au": 2.73, "Pd–Zn": 2.73}, "neighbours": {"Pd": "4 Au at 2.73 Å, 4 Zn at 2.73 Å and 4 Pd at 2.92 Å [cuboctahedron]", "Au": "8 Pd at 2.73 Å and 4 Zn at 2.92 Å [cuboctahedron]", "Zn": "8 Pd at 2.73 Å and 4 Au at 2.92 Å [cuboctahedron]"}, "lowest_mixture_of_other_formulas": [{"formula": "Pd2Au2Zn", "space_group": "I4/mmm", "share_of_atoms": 0.625, "formation_energy_eV_per_atom": -0.325, "structure_is_by_analogy": true}, {"formula": "Pd2Zn", "space_group": "Pnma", "share_of_atoms": 0.375, "formation_energy_eV_per_atom": -0.48, "structure_is_from": "the Materials Project"}], "energy_above_that_mixture_meV_per_atom": 23}, "structure": {"cell": {"a": 4.135, "c": 7.124}, "sites": [["Pd", "4d", 0, 0.5, 0.25], ["Au", "2a", 0, 0, 0], ["Zn", "2b", 0, 0, 0.5]], "relaxed_in": "r²SCAN", "before_relaxation": {"source": "a calculated one from the Open Quantum Materials Database", "space_group": "I4/mmm", "cell": {"a": 4.299, "c": 6.831}, "sites": [["Pd", "4d", 0, 0.5, 0.25], ["Au", "2a", 0, 0, 0], ["Zn", "2b", 0, 0, 0.5]]}}, "notes_on_the_results": {"notes": ["DFT reaches this structure both by itself and after a learned potential has taken the relaxation's first steps. No distortion of lower symmetry was looked for, except any that an order of spins or orbitals brings, so the crystal may be unstable against one.", "The crystal lies 41 meV per atom above another structure of this formula, one from Alexandria in space group P4/mmm. That structure has a formation energy of −0.401 eV per atom and 15.0 Å³ per atom, and is listed with 4 atoms in its primitive cell. On its own mesh of k-points, that structure's gap is zero in r²SCAN.", "No lower state came from starting with parallel spins."]}, "run_times": {"relaxation_and_ground_state": ["The learned potential PET-MAD, first guess at the structure, which DFT may not use (4 atoms): 13 s on 4 vCPUs (AMD EPYC).", "r²SCAN single point, 5 runs (4 atoms): from 7 s (144 k-points, spin-polarised) to 11 s (600 k-points, spin-polarised, light settings) on 4 vCPUs (Intel Xeon), summing to 40 s.", "r²SCAN relaxation, 2 runs (4 atoms): 9 s (245 k-points, 5 steps) and 16 s (600 k-points, 8 steps) on 4 vCPUs (Intel Xeon).", "r²SCAN relaxation (4 atoms, 3,456 k-points, 7 steps): 12 s on 16 vCPUs (Intel Xeon).", "r²SCAN single point with band energies (4 atoms, 800 k-points, bands at 301 k-points): 16 s on 4 vCPUs (Intel Xeon).", "r²SCAN single point with density of states (4 atoms, 14×14×14 k-mesh): 21 s on 4 vCPUs (Intel Xeon).", "r²SCAN+SOC single point with density of states (4 atoms, 14×14×14 k-mesh): 22 s on 16 vCPUs (Intel Xeon).", "Together these used 17 vCPU-minutes."]}}